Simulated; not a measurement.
{"material": "amorphous Hf₄₉Al₂₉Zr₂₂ oxynitride with 45% N", "nominal_atomic_percent": {"Al": 11.53, "Hf": 19.49, "N": 27.1, "O": 33.12, "Zr": 8.75}, "how_its_cells_were_made": "The learned potential PET-MAD-S 1.6 cooled 6 melts of about 103 atoms (starting temperature 4300 to 4500 K) at 94 to 99 K/ps, with its pressure corrected to DFT's, to 45% of their starting temperature, and then to 300 K in a few ps. VASP, in r²SCAN+rVV10 without spin, then relaxed each glass's atoms and volume at 0 K. Springs kept the hot anions from pairing. So fast a quench leaves more disorder than a real glass has, and the composition may really crystallise or unmix.", "cell": "Number 6 of 6. One cell's values scatter about the glass's.", "atoms_in_the_cell": {"Al": 12, "Hf": 20, "N": 28, "O": 34, "Zr": 9}, "structure": {"method": "A learned potential's quench, last relaxed in r²SCAN+rVV10 by our DFT code.", "cubic_cell_side_angstrom": 10.946, "positions_angstrom": {"Al": [[10.25, 10.46, 6.79], [2.06, 3.54, 0.91], [8.89, 8.42, 1.92], [6.15, 7.01, 1.05], [3.78, 5.31, 2.58], [7.0, 3.93, 0.31], [9.98, 0.83, 0.6], [7.74, 8.82, 10.32], [7.07, 9.34, 4.24], [8.59, 5.67, 2.39], [9.73, 6.89, 10.31], [7.68, 0.28, 2.2]], "Hf": [[4.84, 9.47, 1.88], [4.34, 4.91, 10.21], [7.52, 8.75, 7.0], [4.71, 1.57, 0.49], [2.54, 0.89, 2.98], [9.05, 5.11, 5.21], [0.57, 7.65, 6.77], [2.11, 7.13, 9.54], [7.11, 5.68, 8.66], [1.83, 9.6, 0.63], [7.99, 1.43, 5.58], [5.72, 2.56, 8.42], [2.55, 10.08, 8.04], [3.82, 2.83, 5.11], [10.38, 5.03, 8.12], [10.6, 1.87, 3.88], [0.98, 3.96, 5.73], [0.2, 1.72, 9.1], [3.21, 7.89, 4.11], [6.56, 3.23, 3.23]], "N": [[6.02, 8.65, 0.2], [0.53, 3.26, 7.67], [4.27, 2.04, 7.0], [7.41, 9.75, 8.8], [0.05, 6.93, 8.82], [9.69, 3.23, 5.12], [9.51, 2.09, 10.25], [3.81, 0.76, 4.46], [2.76, 9.15, 9.81], [7.57, 7.15, 2.19], [7.09, 10.43, 5.74], [5.26, 8.99, 3.88], [4.46, 9.94, 7.5], [4.21, 6.84, 9.51], [2.49, 7.59, 7.42], [7.36, 1.7, 7.48], [2.9, 4.31, 6.33], [3.41, 10.87, 1.17], [10.91, 5.74, 6.17], [8.45, 9.79, 3.09], [4.05, 2.87, 9.85], [7.4, 4.97, 3.92], [6.09, 7.3, 7.67], [4.84, 6.77, 2.33], [0.72, 4.4, 1.76], [1.6, 2.48, 4.34], [9.9, 0.36, 5.2], [5.82, 3.05, 1.32]], "O": [[8.1, 7.18, 9.54], [6.04, 1.12, 9.9], [1.22, 8.27, 4.76], [2.8, 8.82, 2.41], [9.89, 0.36, 8.23], [1.36, 7.46, 0.51], [3.24, 4.89, 0.94], [8.29, 4.11, 1.51], [4.6, 4.13, 3.66], [0.92, 9.83, 6.9], [5.29, 4.67, 8.13], [6.08, 2.25, 4.98], [2.6, 5.06, 8.99], [9.28, 8.55, 0.19], [7.51, 7.77, 5.08], [0.73, 10.89, 3.09], [7.12, 3.68, 9.54], [10.57, 8.29, 2.51], [9.95, 5.86, 3.55], [8.38, 0.1, 0.58], [1.15, 3.06, 10.41], [9.6, 8.79, 6.55], [10.32, 1.98, 1.87], [3.05, 2.39, 1.74], [9.43, 4.98, 9.86], [2.39, 6.12, 3.39], [6.27, 5.58, 10.89], [0.45, 10.94, 0.0], [7.96, 1.66, 3.31], [5.95, 0.22, 1.86], [4.45, 6.66, 5.25], [8.47, 5.24, 7.25], [2.06, 1.02, 8.55], [9.84, 6.11, 1.0]], "Zr": [[5.11, 8.64, 9.12], [10.16, 3.8, 0.53], [8.0, 0.79, 9.24], [0.64, 6.36, 2.23], [5.08, 0.23, 6.01], [2.72, 3.07, 8.2], [4.01, 6.17, 7.22], [6.14, 6.67, 3.99], [10.58, 9.55, 4.07]]}}, "density": {"method": "The volume that VASP's r²SCAN+rVV10 gave after the learned potential's quench.", "known_error": "It was 4% from the measured density (root mean square) in 45 oxide glasses and dense films.", "g_per_cm3": 7.16}, "thermal_conductivity": {"method": "Calculated by the harmonic theory of Allen and Feldman, in r²SCAN+rVV10 without spin, by our plane-wave PAW DFT code. That relaxed the cell's atoms again at its volume, to 0.003 eV/Å, and found its force constants by perturbation theory, at 500 eV and Γ. They were interpolated to 4×4×4 wavevectors, with the long-ranged forces of the Born charges. A mode's diffusivity sums its couplings to the others by the heat flux, and we gave that sum's delta function a Gaussian's standard deviation of 1.2 meV, which is four spacings of the lower half of the modes. The modes have Bose–Einstein statistics, and the structure is frozen at every temperature. Anharmonicity, the long free paths of sound waves, any electrons' heat and a film's interfaces are left out.", "known_error": "It usually reads low, and it failed its check on films. For about 55 bulk oxide glasses at room temperature, it gave a median 0.8 of the measured value, and 0.65 to 1.1 for eight in ten. About a quarter of those were measured as diffusivities, which we multiplied by our own heat capacities. For 19 oxide and nitride films the median was 0.8 too, but that range was 0.5 to 1.6, and it predicted the changes between one laboratory's films no better than assuming none. In–Zn and In–Ga–Zn oxides read 0.45 to 0.75, and no oxide of Hf or Zr could be checked. Other temperatures are nearly unchecked, and the cold values can be much lower still, as Si₃N₄'s was at 100 K.", "at_300_k_w_per_m_k": 0.816, "along_x_y_and_z_at_300_k_w_per_m_k": [0.848, 0.79, 0.81], "by_temperature_w_per_m_k": {"100 K": 0.39, "150 K": 0.541, "200 K": 0.66, "250 K": 0.749, "300 K": 0.816, "400 K": 0.902, "500 K": 0.952, "600 K": 0.983}}, "dielectric_response": {"method": "Perturbation theory in r²SCAN+rVV10 by our DFT code, on a shifted 2×2×2 mesh, with the ions' part from the harmonic modes at Γ. One soft mode can dominate that part in a cell.", "known_error": "These weren't themselves checked against measurements. In 356 oxide cells both constants were a median 2% above those of a method in VASP, whose static constant erred by about 25% against measured oxides. That one was 1.6 to 1.8 times too high for five of nine films with much La or Zr, and only 0.4 to 0.6 of the four highest measured constants, those of Nb₂O₅, SrTa₂O₆, LaLuO₃ and a bismuth borate.", "electronic_dielectric_constant": 5.31, "static_dielectric_constant": 23.4, "mean_born_charges_e": {"Al": 2.85, "Hf": 4.7, "N": -3.1, "O": -2.54, "Zr": 5.01}}, "run_times": ["r²SCAN+rVV10 relaxation, perturbation theory with a field and Allen–Feldman sums in our DFT code (103 atoms): 762 s on 16 vCPUs (AMD EPYC)."]}